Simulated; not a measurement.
{"film": "amorphous In–Ga–Zn oxide (In:Ga:Zn = 1:1:4)", "defect": "one H in an oxygen vacancy", "method": "Plane-wave PAW DFT in VASP 6.6.1, with the potentials In_d, Ga_d_GW, Zn, O and H, at 450 eV, in a periodic amorphous cell of about 72 metal atoms, made self-consistent at the one k-point (¼, ¼, ¼). Each run begins with a rough one in PBEsol, which in a charged cell gives a BRMIX warning, as it starts from neutral atoms. Every run is a single point at a structure that r²SCAN relaxed in our DFT code, in a cell that a learned potential had quenched. A defect's structure is a minimum from a search about one site. It needn't be the lowest there, nor its charge the stable one. The cell has one defect for about 100 O, and a uniform background cancels any charge. Its O are matched to the perfect film's by the least movement, which also names any vacant site, and a distance from the defect is from the nearest of that site and its H. r²SCAN and LAK are meta-GGAs, and HSE06 is a screened hybrid. A shift is a core electron's binding energy, as XPS sees it, less its element's mean in the perfect cell. An initial-state shift has no hole, and is that of the depth of r²SCAN's 1s level, for the metals too. A shift with the hole comes from the cost in total energy of taking an electron from one atom's O 1s, In 3d, Ga 2p or Zn 2p shell and out of the cell, while the valence electrons relax, without spin, and the atoms and the other core electrons are held. That cost less the 1s level's depth is set against its mean over eight O, or two atoms of that metal, drawn at random from the perfect cell, and the difference is added to the initial-state shift. A defect's cell is aligned with the perfect one on the levels of the half of the atoms that lie furthest from the defect. The atoms described are any hydroxyl's O, the nearest metal to any H on metal and, where electrons are trapped, the nearby metal or pair of metals whose spheres gain most s electrons in r²SCAN. Beside an H, those must also match the metals that hold the electrons in our DFT code. If that leaves no O or no metal, the most changed one is added, which is that within 4 Å whose 1s level the defect moves most, up or down. In, Ga and Zn count as bonded to O within 2.65, 2.35 and 2.5 Å, and to H within 2.45, 2.2 and 2.25, and H to O within 1.3.", "film's_making": "The film is modelled by 6 cubic, periodic and stoichiometric cells of 156 atoms, with no surface and no hydrogen of their own. A learned potential cooled each from a melt, at 10 K/ps from 1,900 to 700 K, at no pressure. 2 more of this film's cells were dropped for beginning to crystallise. r²SCAN relaxed the cells to zero pressure, though a cube keeps a shear stress of about 1 GPa, and aged them: it put a vacancy (neutral, and +2) or a proton at each O, or a hydride beside each metal atom, relaxed, undid that and relaxed again, and kept any form that was over 0.04 eV lower with no O–O or metal–metal bond. A wider search can still find lower ones. A sputtered or ALD film isn't made so, and its structure may differ.", "known_errors": "An initial-state shift can have the wrong sign beside a defect: in our first 450 or so defects, r²SCAN's hole added 0.4 to 1.0 eV at a hydroxyl, and took 0.3 to 1.0 eV from a metal with trapped electrons, 0.2 ± 0.1 from a hydride's metal and 0.1 ± 0.2 from an O beside a vacancy. Beside a charged defect that was alone, with no free carriers, the shifts would be roughly 0.2 eV higher for each positive charge and lower for each negative one, which can be 100% of them, and that isn't added. The few drawn atoms leave the zero of the shifts with a hole unsure by about 0.04 eV, or 8% of a shift of 0.5 eV. In five defects' cells, a cutoff of 600 eV or four k-points moved r²SCAN's shifts by at most 0.01 eV, or 2% of their mean size. Between gases, such shifts were within about 5% of those of PySCF with all electrons, though each metal had only two or three gases. No larger cell was tried, and no second code has repeated a film.", "lab_check": "Against hydroxyls' measured O 1s shifts in eight crystalline hydroxides and oxyhydroxides, r²SCAN's were 14% (0.16 eV) off on average, mostly too small, which passes our bar of 25%. LAK's and HSE06's were 12% off. In amorphous InGaZnO₄, ZnGa₂O₄ and ZnAl₂O₄, seven separations of O 1s from a metal's line, less the same in that metal's own oxide, were 92% (0.23 eV) off in r²SCAN, which misses that bar, though the sources themselves scatter by 0.1 to 0.3 eV. The shifts of metal–metal bonds in GaSe and InSe had the right sign and were 33% too small, but are too few for a test. No shift at a vacancy or a hydride was checked.", "series": "XPS shifts: single H atoms in oxygen vacancies in amorphous In–Ga–Zn oxide (In:Ga:Zn = 1:1:4)", "cell": {"name": "cell 1, site 131", "atoms_with_no_defect": "In12 Ga12 Zn48 O84", "side_Å": 12.49, "film's_density_g/cm³": 5.7}, "charge": "+1", "hydrogen_is": "H on metal", "metals_about_the_vacant_site_in_the_perfect_film": "Zn4", "atoms_within_4_Å_of_the_defect_or_described_below,_by_their_numbers_in_this_cell,_xyz_in_Å": "the vacant site: 0.50 0.09 0.07; H 155: 0.00 0.00 0.00; Zn 33: -0.49 -1.66 -0.18; Zn 24: -1.02 0.67 1.28; Zn 70: 0.81 1.23 -1.56; O 149: -0.75 2.29 -1.71; O 113: 1.11 -2.76 -0.53; O 126: 2.07 2.53 -0.72; Zn 26: 1.29 2.84 1.05; O 108: -2.88 0.46 0.78; O 97: 1.98 0.14 -2.60; O 89: -0.60 2.59 1.51; O 90: -1.99 -1.95 -1.33; O 88: -0.95 -2.65 1.45; O 87: -0.64 0.11 3.11; O 143: 2.23 1.76 2.34; Zn 55: 3.60 0.88 1.36; O 106: 4.01 0.16 -0.38; Zn 27: -1.18 3.35 -0.13; In 10: 2.35 -1.88 -2.28; Zn 41: -3.43 -1.15 -0.16; Zn 63: 1.11 0.95 3.65; Zn 64: 3.50 1.44 -1.69; Zn 57: -0.70 -1.82 3.22; O 110: -1.72 -0.01 -3.43; Zn 59: -1.20 -1.88 -3.16; Zn 50: -2.36 1.60 -2.63; O 72: 3.63 -1.00 2.12", "atoms": [{"line": "O 1s of atom 89", "is": "the most changed O within 4 Å", "neighbours_(and_how_many_O_each_metal_has)": "Zn at 1.90 Å (4 O), Zn at 1.97 Å (4 O), Zn at 1.98 Å (3 O), Zn at 1.99 Å (5 O)", "from_the_defect_Å": 3.06, "in_the_perfect_film": "Zn at 1.92 Å (4 O), Zn at 1.93 Å (4 O), Zn at 1.95 Å (4 O), Zn at 2.03 Å (5 O)", "moved_from_there_Å": 0.09, "initial-state_shift_in_r²SCAN_eV": 0.47, "of_which_the_change_from_the_perfect_film_eV": 0.46, "shift_with_the_hole_eV": {"r²SCAN": 0.49, "LAK": 0.48, "HSE06": 0.49}}, {"line": "Zn 2p of atom 33", "is": "the nearest metal to an H on metal", "neighbours": "O at 1.92, 1.96 and 1.98 Å; H at 1.74 Å; nearest metal Zn at 2.80 Å", "from_the_defect_Å": 1.74, "in_the_perfect_film": "O at 1.94, 1.97, 1.97 and 1.99 Å; nearest metal Zn at 2.85 Å", "moved_from_there_Å": 0.13, "initial-state_shift_in_r²SCAN_eV": 0.72, "of_which_the_change_from_the_perfect_film_eV": 0.8, "shift_with_the_hole_eV": {"r²SCAN": 0.32, "LAK": 0.26, "HSE06": 0.33}}], "other_atoms_within_4_Å": {"columns": "the atom (and its neighbours), its distance from the defect in Å, its initial-state shift in r²SCAN, and the change in that from the perfect film, in eV", "rows": ["Zn 24 (3 O and 1 H, was 4 O) 1.77 0.73 0.88", "Zn 70 (3 O and 1 H, was 4 O) 2.02 0.95 0.75", "O 149 (GaZn3) 2.95 0.42 -0.30", "O 113 (In3Zn) 2.98 0.27 0.21", "O 126 (InZn3) 3.01 0.01 0.24", "Zn 26 (4 O, was 5 O) 3.02 -0.13 0.33", "O 108 (Zn4) 3.02 0.20 0.09", "O 97 (InZn3) 3.06 0.45 0.37", "O 90 (InZn3) 3.09 -0.24 -0.02", "O 88 (InZn3) 3.16 0.06 0.22", "O 87 (Zn4) 3.18 0.14 0.17", "O 143 (InZn3) 3.31 -0.13 -0.01", "Zn 55 (4 O) 3.45 0.16 0.06", "O 106 (Zn4, was InZn3) 3.55 -0.20 -0.16", "Zn 27 (4 O) 3.55 0.10 0.14", "In 10 (5 O, was 6 O) 3.58 0.29 0.02", "Zn 41 (4 O) 3.62 -0.17 0.03", "Zn 63 (4 O) 3.73 -0.19 0.01", "Zn 64 (4 O) 3.73 -0.07 0.03", "Zn 57 (4 O) 3.77 0.00 0.07", "O 110 (GaZn2) 3.83 -0.06 -0.30", "Zn 59 (4 O) 3.86 0.03 0.01", "Zn 50 (4 O, was 3 O) 3.88 0.60 -0.52", "O 72 (GaZn3) 3.90 0.12 -0.23"]}, "initial-state_shifts_in_r²SCAN_of_the_cell's_83_O": {"mean_change_from_the_perfect_film_of_the_13_within_4_Å_eV": 0.06, "greatest_eV": {"here": 0.62, "at_the_same_sites_in_the_perfect_film": 0.8}, "number_over_+0.8_eV": {"here": 0, "at_the_same_sites_in_the_perfect_film": 1}}, "rough_addition_to_the_shifts_beside_the_defect_if_it_were_alone,_with_no_background_or_free_carriers,_as_a_point_charge_in_the_film's_calculated_static_permittivity_eV": 0.22, "mean_seconds_for_one_hole_on_16_vCPUs,_with_the_last_two_starting_from_r²SCAN's_orbitals": {"the start in PBEsol": 390, "r²SCAN": 356, "LAK": 382, "HSE06": 2332}, "run_times": ["r²SCAN ground state, with core levels and field gradients, in VASP, 2 runs (156 atoms): 404 to 739 s each on 16 vCPUs (AMD EPYC).", "single points with a core hole in r²SCAN, then LAK, then HSE06, in VASP, 2 runs (156 atoms): 3,258 to 3,663 s each on 16 vCPUs (AMD EPYC).", "LAK ground state, with core levels and field gradients, in VASP (156 atoms): 413 s on 16 vCPUs (Intel Xeon).", "HSE06 ground state, with core levels and field gradients, in VASP (156 atoms): 2,842 s on 16 vCPUs (AMD EPYC)."]}